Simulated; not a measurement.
{"formula": "Rb2MgZnF6", "space_group": "Fm-3m", "property": "spin–orbit splittings at the band edges", "method": {"name": "r²SCAN with spin–orbit coupling", "program": "dft", "known_error": "In our tests on 11 semiconductors with no atom heavier than tellurium, r²SCAN's split-off energies were typically 5% under the measured ones (in Carrier and Wei, arXiv:cond-mat/0403409), while its gaps are usually too narrow, and its spin splittings have had only one test against measurement (Sakano et al., arXiv:1205.3005)."}, "notes": ["The bands, and so the gap, were made self-consistent with spin–orbit coupling, with no atom moved.", "The crystal has an inversion, which with time reversal keeps every level twofold, so no band's spins are split.", "The remaining notes are on the crystal's structure and ground state.", "The gap of a halide in r²SCAN is typically 25 to 35% too narrow, by our tests."], "values": {"r²SCAN_gap_without_the_coupling_eV": 6.59, "r²SCAN_gap_with_the_coupling_eV": 6.58, "valence_top_at": "Γ", "conduction_bottom_at": "Γ", "valence_spin_splitting_meV": 0, "valence_spin_splitting_coefficient_α_eV_Å": 0, "conduction_spin_splitting_meV": 0, "conduction_spin_splitting_coefficient_α_eV_Å": 0}, "structure": {"cell": {"a": 8.166}, "sites": [["Rb", "8c", 0.25, 0.25, 0.25], ["Mg", "4a", 0, 0, 0], ["Zn", "4b", 0.5, 0.5, 0.5], ["F", "24e", 0.2475, 0, 0]], "relaxed_in": "r²SCAN", "starting_structure": "a calculated one from the Alexandria database"}, "ground_state": {"method": "r²SCAN", "program": "dft", "energy_above_hull_meV_per_atom": 1, "magnetic_order": "none"}, "notes_on_the_results": {"notes": ["Without the coupling, neither edge is a threefold level that lies clear of the other bands, so no split-off energy is given."]}, "run_times": {"this_property": ["r²SCAN+SOC single point with band energies (10 atoms, 4×4×4 k-mesh, with a search for the band edges over many further k-points): 6 s on 16 vCPUs (Intel Xeon)."]}}